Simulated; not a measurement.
{"step": "CO* → C* + O*", "face": "Mo₃Si(110)", "about": "Part of a network of reactions for the thermal atomic layer deposition of Mo3Si on itself. The slab was cut from the crystal at rev-vdW-DF2's lattice (a = 4.891 Å), and is 6.7 Å thick, with its lowest 44% of atoms held and Si outermost. In rev-vdW-DF2 it had the lowest surface energy of 15 endings of 5 low-index faces that aren't polar, each in its smallest cell, at chemical potentials midway between those of the film's equilibria with its two neighbouring solids. In rev-vdW-DF2's tests of this slab with Cl, CO and an adatom, a finer k-mesh than the energies' moved an energy of adsorption by up to 0.008 eV (0.5%), a wider cell (where the site was the same) by 0.005 eV (0.3%), and more held layers by 0.05 eV (3.1%), where the percentages are of those energies' mean size.", "method": "Plane-wave PAW DFT in our DFT code. rev-vdW-DF2 made the structures and vibrations, from starts that learned potentials proposed, and r²SCAN+rVV10, optB88-vdW and RPBE are single points on those structures. optB88-vdW is close kin to rev-vdW-DF2, so their agreement shows little, and RPBE has no dispersion, so it binds large fragments too weakly. A star marks what is adsorbed. Each fragment is alone in its cell on a clean face, where a film that grows is crowded and rough. Energies are electronic, with no zero-point energy unless they say so. The slab is Mo48Si24, with its lowest 32 atoms held, in a cell of 1.35 nm² by 22.5 Å, with a dipole correction. Its k-mesh is 2×2 shifted for structures and 3×3 shifted for energies, which are extrapolated from a Gaussian smearing of 0.2 eV. Each energy had a search for lower electronic states. rev-vdW-DF2's also tested for a magnet, and the other methods have spin only where it found one. Wavenumbers are with the slab held still, so by the reduced mass the stretch of a bond to one of its atoms is too low, by up to about half where that atom is much the lighter. Reactants and products are each at their lowest found, and apart, from runs that aren't among those timed here. Free molecules and solids were relaxed in rev-vdW-DF2 too, in cells and meshes of their own, and each method has one cutoff for them and the slab. Atoms count as bonded within 1.22 times the sum of their covalent radii plus 0.1 Å, and hollows of different stacking aren't told apart.", "search": "The learned potential PET-MAD began 18 scans and 40 guesses with the bonds half made, and refined the lowest, which it also tried at 24 other places. Another learned potential climbed from 32 copies of the lowest tops. DFT tried 2 of the lowest paths, and a lower one may exist. Moves between sites and conformers are taken to be faster than the step. One calculator jumped between all these structures, which is the likely cause of any warning on its trajectory's energy.", "known_errors": ["Against 15 barriers of small molecules on Ru, Rh, Ir and NiAl, derived from measurements (three are those of functionals that match molecular beams, one of them RPBE), the mean absolute error was 0.41 eV (46% of the mean size) in rev-vdW-DF2, 0.50 (55%) in r²SCAN+rVV10, 0.35 (39%) in optB88-vdW and 0.16 (18%) in RPBE. On average rev-vdW-DF2 put the 7 from the gas 0.56 eV (77%) too low, the 5 splittings on the surface 0.29 eV (31%) too low and the 3 recombinations 0.28 eV (22%) too high. In rev-vdW-DF2, 29 differences between them of over 0.2 eV (0.87 on average) were 58% off, and 86% had the right sign. So rev-vdW-DF2 missed our pass mark (0.2 eV and 25%, with differences under 50% off and 85% right in sign). RPBE met it. Trends between faces are barely tested. No measured case had a halogen, a precursor or a large ligand, or was on Mo or a silicide.", "A random 162 steps were searched again on PET-MAD alone, about three times as hard and from another seed. In rev-vdW-DF2 its top was over 0.1 eV lower (about 14% of a typical barrier) in 24, and that much higher in 11. Only 10 of the lower ones were converged saddles that lead to the products, and those were at most 0.5 eV lower.", "As a test of the program alone, VASP made r²SCAN+rVV10 single points on the same structures for 1099 steps of smaller fragments without spin. Its barriers differed from our DFT code's by a mean 0.004 eV (0.6% of their mean size), and by at most 0.03."], "outcome": "The top is a saddle that was converged on DFT's forces, with a negative curvature along its mode. DFT relaxations from its two sides gave the structures before and after it. Those could stop at 0.05 eV/Å, so either may be a shelf and no true minimum.", "top_above_the_reactants_eV": {"rev-vdW-DF2": 2.01, "r²SCAN+rVV10": 2.09, "optB88-vdW": 2.04, "RPBE": 2.32, "range": "0.31 eV, 15% of their mean size (0.08 eV without RPBE)"}, "top_above_the_free_molecule_eV": {"rev-vdW-DF2": 0.32, "r²SCAN+rVV10": 0.37, "optB88-vdW": 0.38, "RPBE": 1.02, "range": "0.70 eV, 134% of their mean size (0.06 eV without RPBE)", "signs": "agree"}, "reaction_energy_eV": {"rev-vdW-DF2": 0.68, "r²SCAN+rVV10": 0.72, "optB88-vdW": 0.7, "RPBE": 1.06, "range": "0.38 eV, 48% of their mean size (0.04 eV without RPBE)", "signs": "agree"}, "rates": {"about": "By transition-state theory, at kT/h over the highest in free energy of the top and the two sides, with no tunnelling, diffusion or count of equivalent paths. Where two fragments meet, a constant is per site, and is to be multiplied by both coverages. The adsorbate's atoms vibrate harmonically on a rigid slab, with imaginary modes and those under 50 cm⁻¹ raised to that, which understates the entropy of what is loosely bound.", "°C": [200, 300, 400], "forward": {"rev-vdW-DF2_zero_point_change_to_the_top_eV": -0.07, "rev-vdW-DF2_prefactor_over_the_top_at_300_°C_per_s": "7.2e+11", "log10_rate_constant_per_s": {"rev-vdW-DF2": [-8.8, -5.2, -2.6], "r²SCAN+rVV10": [-9.7, -5.9, -3.3], "optB88-vdW": [-9.1, -5.4, -2.8], "RPBE": [-12.1, -7.9, -5.0], "range": [3.3, 2.7, 2.4], "range_without_RPBE": [0.9, 0.7, 0.7]}}, "backward": {"rev-vdW-DF2_zero_point_change_to_the_top_eV": -0.03, "rev-vdW-DF2_prefactor_over_the_top_at_300_°C_per_s": "7.5e+12", "log10_rate_constant_per_s": {"rev-vdW-DF2": [-1.0, 1.4, 3.2], "r²SCAN+rVV10": [-1.5, 1.1, 2.8], "optB88-vdW": [-1.1, 1.3, 3.1], "RPBE": [-0.3, 2.1, 3.7], "range": [1.2, 1.0, 0.9], "range_without_RPBE": [0.5, 0.3, 0.4]}}, "from_the_gas": {"about": "Of an ideal gas that is trapped at every collision, and then either leaves or takes this step, on 15 sites a nm².", "collisions_per_site_and_s_at_10_Pa": [15000.0, 14000.0, 13000.0], "log10_chance_per_collision": {"rev-vdW-DF2": [-7.3, -6.7, -6.2], "r²SCAN+rVV10": [-7.9, -7.1, -6.6], "optB88-vdW": [-8.0, -7.2, -6.6], "RPBE": [-14.8, -12.9, -11.5], "range": [7.5, 6.2, 5.3], "range_without_RPBE": [0.7, 0.5, 0.4]}}}, "in_rev-vdW-DF2": {"apart": {"CO*": "C to 1 Mo", "C*": "C to 3 Mo and 1 Si", "O*": "O to 2 Mo and 1 Si"}, "along_the_path": {"before": {"eV_against_the_top_on_the_structures_mesh": -0.63, "parting_C1–O2_Å": 1.37, "bonded": "C to 2 Mo and 1 Si; O to 1 Mo and 1 Si"}, "top": {"eV_against_the_top_on_the_structures_mesh": 0.0, "parting_C1–O2_Å": 1.88, "bonded": "C to 2 Mo and 1 Si; O to 1 Mo and 1 Si"}, "after": {"eV_against_the_top_on_the_structures_mesh": -1.14, "parting_C1–O2_Å": 2.8, "bonded": "C to 2 Mo and 1 Si; O to 2 Mo and 1 Si"}}, "at_the_top": {"bonds_to_the_slab_Å": {"C1–Si(s)": [1.92], "C1–Mo(s)": [1.96, 2.15], "O2–Si(s)": [1.71], "O2–Mo(s)": [2.18]}, "bader_charge_e": -2.24, "bader_charges_e": {"C1": -1.06, "O2": -1.18}, "work_function_eV": {"clean": 4.7, "with_it": 4.93}, "d_band_centre_of_the_bonded_atoms_when_clean_eV": -0.28, "largest_move_of_a_slab_atom_Å": 0.15, "wavenumbers_cm-1": "419i 238 313 438 561 595", "structure_Å": "C1 0.00 0.00 0.75; O2 -0.92 -1.58 1.16; Mo(s) -1.66 -0.45 -0.54; Mo(s) 1.46 -0.19 -0.55; Si(s) -0.20 1.78 0.06; Si(s) -0.03 -2.53 0.06"}}, "notes": ["No barrier was sought between the gas and its adsorbed state."], "run_times": ["a search for a fragment's poses with the learned potential PET-MAD (74 atoms): 172 s on 16 vCPUs (AMD EPYC).", "a search for a step's saddles with the learned potential PET-MAD (74 atoms): 480 s on 16 vCPUs (AMD EPYC).", "rev-vdW-DF2 search for a saddle and its ends in our DFT code, with the learned potential PET-MAD choosing the steps (74 atoms): 904 s on 16 vCPUs (AMD EPYC).", "rev-vdW-DF2 relaxation of a slab in our DFT code (72 atoms): 31 s on 16 vCPUs (AMD EPYC).", "rev-vdW-DF2 single point on a slab in our DFT code, with a search for lower electronic states, 3 runs (72 to 74 atoms): 19 to 432 s each on 16 vCPUs (AMD EPYC).", "r²SCAN+rVV10 single point on a slab in our DFT code, with a search for lower electronic states, 2 runs (72 to 74 atoms): 95 to 163 s each on 16 vCPUs (AMD EPYC).", "optB88-vdW single point on a slab in our DFT code, with a search for lower electronic states, 2 runs (72 to 74 atoms): 30 to 60 s each on 16 vCPUs (AMD EPYC).", "RPBE single point on a slab in our DFT code, with a search for lower electronic states, 2 runs (72 to 74 atoms): 39 to 53 s each on 16 vCPUs (AMD EPYC).", "searches for saddles and their ends with a learned potential, and not DFT (74 atoms): 5 s on one shared H100.", "rev-vdW-DF2 force constants of an adsorbate by finite differences in our DFT code (74 atoms): 220 s on 16 vCPUs (AMD EPYC)."]}